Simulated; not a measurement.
{"subject": "Segregation of Ta in place of Sc to the Σ5 (310)[001] symmetric tilt boundary of Al3Sc (L12)", "series": ["Guests in place of Sc at the Σ5 (310)[001] symmetric tilt boundary of Al3Sc (L12), in which the guest changes", "Ta in place of Sc at the grain boundaries of Al3Sc (L12), in which the boundary changes"], "method": "Plane-wave PAW r²SCAN, at a cutoff of 330 eV, with no spin–orbit coupling, zero-point energy or entropy. The periodic cell has 176 sites and one guest for every 1.06 nm² of the boundary, 8.2 Å from its images. Its size is fixed, and its second boundary, whose atoms are held, is 14.6 Å away. The learned potential PET-MAD proposed forms at the boundary from 42 starts. r²SCAN relaxed 6 of those forms, mostly the likeliest to be lowest. The perfect crystal, in a cell of 108 sites, was searched likewise. Throughout, the perfect crystal included, the guest replaces one Sc atom. It may prefer another sort of site, which isn't compared here. A guest beside a vacancy wasn't tried, and a large one may lie lower there. Relaxations ran to 0.015 eV/Å, looser than the program's default, on 4 k-points with a Gaussian smearing of 0.25 eV. Each energy is a single point on 19 k-points, at a smearing of 0.15 eV, with a search for lower electronic states, extrapolated to no smearing. In those the program solves a few k-points and interpolates to the rest, which isn't its default, and the search's trials take a coarser mesh. The other cells' meshes are about as dense. The other methods are such single points on r²SCAN's lowest structures, scaled to their own volume of Al3Sc: PBEsol (300 eV, lengths × 0.9961) and RPBE (300 eV, lengths × 1.0128). Neighbours are an element's atoms up to 1.25 times as far as its nearest. A Bader charge is left out where the program warned that the basins are ill-defined. A segregation energy is a form's energy less that of the guest's lowest form in the perfect crystal, so a negative one means that the boundary binds it. Whether the guest would dissolve or precipitate isn't tested.", "known_errors": "In our tests on 6 cases in conducting compounds, twice the area moved the lowest segregation energy by 0.03 eV on average (3% of the mean size, and at most 0.05 eV), and the change in the work of separation by 0.02 eV on average (2% of the mean size, and at most 0.03 eV). Harder searches on other potentials found a form over 0.05 eV lower, in the bulk or at the boundary, in 1 of 20 random cases, and on the faces in 1 of 20. The wider cells were of NiAl, RuAl and TiN, the searches were in those, ZrN and TaN, and neither had a silicide or an antisite.", "lab_check": "Too few measurements could be compared to pass or fail our segregation energies in conducting compounds. Against the only one, a loosely measured free energy in NiAl, r²SCAN bound the guest too strongly, by 438% of the measured size.", "clean_boundary": {"method": "r²SCAN", "crystal": "L12", "sigma": 5, "disorientation_deg": 36.87, "energy_J_m2": 0.948, "excess_volume_A": 0.36, "work_of_separation_J_m2": 2.34, "roomiest_hole_radius_A": 2.33, "roomiest_hole_radius_in_the_bulk_A": 2.04, "repeat_in_coincidence_cells": 1, "found_by": "A search of 14,203 trials on interatomic potentials, ranked by the learned PET-MAD, varied the grains' slide, the boundary's number of atoms and its repeat, at the crystal's composition. r²SCAN relaxed the lowest candidates, and this is the lowest of those that ended soundly, or the simplest that ties with it."}, "in_the_perfect_crystal": [{"form": "in place of Sc", "r²SCAN": {"site_without_the_guest": {"neighbours": "12 Al at a mean 2.89 Å", "Voronoi_volume_A3": 17.1}, "guest_to_neighbours_A": {"Al": [2.86, 2.86, 2.86, 2.86, 2.86, 2.86, 2.86, 2.86, 2.86, 2.86, 2.86, 2.86]}, "guest_Voronoi_volume_A3": 16.6, "largest_move_of_the_host_A": 0.03, "guest_Bader_charge_e": -0.65}}], "at_the_boundary": [{"form": "in place of Sc, 3.7 Å from the plane", "such_places_per_nm2": 1.89, "r²SCAN": {"site_without_the_guest": {"neighbours": "11 Al at a mean 2.87 Å and 6 Sc at a mean 3.97 Å", "Voronoi_volume_A3": 17.4}, "guest_to_neighbours_A": {"Al": [2.78, 2.8, 2.8, 2.82, 2.83, 2.83, 2.83, 2.83, 2.85, 2.89, 2.89], "Sc": [3.44, 3.99, 4.01, 4.09, 4.09, 4.26]}, "guest_Voronoi_volume_A3": 16.7, "largest_move_of_the_host_A": 0.07, "guest_Bader_charge_e": -0.77, "segregation_energy_eV": -0.48}}, {"form": "in place of Sc, 1.9 Å from the plane", "such_places_per_nm2": 1.89, "r²SCAN": {"site_without_the_guest": {"neighbours": "10 Al at a mean 2.88 Å and 6 Sc at a mean 3.87 Å", "Voronoi_volume_A3": 18.3}, "guest_to_neighbours_A": {"Al": [2.77, 2.78, 2.79, 2.8, 2.8, 2.81, 2.82, 2.86, 2.86, 2.88], "Sc": [3.49, 3.49, 3.96, 4.04, 4.09, 4.09]}, "guest_Voronoi_volume_A3": 17.2, "largest_move_of_the_host_A": 0.11, "guest_Bader_charge_e": -0.68, "segregation_energy_eV": -0.21}}, {"form": "in place of Sc, 3.2 Å from the plane (the tightest site)", "such_places_per_nm2": 1.89, "r²SCAN": {"site_without_the_guest": {"neighbours": "12 Al at a mean 2.91 Å", "Voronoi_volume_A3": 17.4}, "guest_to_neighbours_A": {"Al": [2.81, 2.82, 2.82, 2.84, 2.85, 2.85, 2.87, 2.89, 2.89, 2.95, 2.95, 2.96]}, "guest_Voronoi_volume_A3": 16.8, "largest_move_of_the_host_A": 0.07, "segregation_energy_eV": -0.05}}, {"form": "in place of Sc, 2.2 Å from the plane", "such_places_per_nm2": 1.89, "r²SCAN": {"site_without_the_guest": {"neighbours": "11 Al at a mean 2.95 Å and 6 Sc at a mean 4.00 Å", "Voronoi_volume_A3": 19.0}, "guest_to_neighbours_A": {"Al": [2.78, 2.8, 2.8, 2.83, 2.83, 2.83, 2.83, 2.83, 2.86, 2.86], "Sc": [3.41, 3.98, 4.09, 4.09, 4.11, 4.16]}, "guest_Voronoi_volume_A3": 17.7, "largest_move_of_the_host_A": 0.14, "segregation_energy_eV": -0.02}}, {"form": "in place of Sc, 0.4 Å from the plane", "such_places_per_nm2": 1.89, "r²SCAN": {"site_without_the_guest": {"neighbours": "12 Al at a mean 3.08 Å and 4 Sc at a mean 3.75 Å", "Voronoi_volume_A3": 20.9}, "guest_to_neighbours_A": {"Al": [2.82, 2.82, 2.91, 2.92, 2.96, 2.98, 2.98, 3.03, 3.04, 3.05, 3.26, 3.27], "Sc": [3.38, 3.5, 4.09, 4.09]}, "guest_Voronoi_volume_A3": 19.4, "largest_move_of_the_host_A": 0.13, "guest_Bader_charge_e": 0.08, "segregation_energy_eV": 0.25}}, {"form": "in place of Sc, 0.8 Å from the plane (the roomiest site)", "such_places_per_nm2": 1.89, "r²SCAN": {"site_without_the_guest": {"neighbours": "12 Al at a mean 3.08 Å and 5 Sc at a mean 3.83 Å", "Voronoi_volume_A3": 20.9}, "guest_to_neighbours_A": {"Al": [2.83, 2.83, 2.87, 2.87, 2.89, 2.89, 2.9, 2.9, 3.2, 3.21, 3.29], "Sc": [3.56, 3.57, 4.02, 4.09, 4.09, 4.13]}, "guest_Voronoi_volume_A3": 19.7, "largest_move_of_the_host_A": 0.15, "segregation_energy_eV": 0.5}}], "lowest_form": {"segregation_energy_eV": {"r²SCAN": -0.48, "PBEsol": -0.46, "RPBE": -0.44}, "agreement": "The methods agree on the sign. In r²SCAN, PBEsol and RPBE the boundary binds the guest. They span 0.04 eV, or 8% of the largest."}, "cohesion": {"method": "The cell is parted at the weakest cut that was found for the clean boundary (others may be as weak) by 13 Å of vacuum, with a dipole correction, and relaxed. The change in the work of separation is the guest's energy on the faces less that in its lowest form at the boundary (Rice and Wang's measure), so a positive one strengthens it and a negative one embrittles it. This is ideal brittle parting, with no plasticity, and it matters only as far as the guest gathers there. r²SCAN relaxed 3 of the potential's forms on the faces.", "lab_check": "Too few measurements could be compared to pass or fail our changes to cohesion in conducting compounds. r²SCAN had the right sign for 0 of 2 guests that mechanical tests find to strengthen NiAl's boundaries, or for 2 of 2 with the guest left where the cut finds it. No other compound was checked.", "with_the_guest_in_its_lowest_form_on_or_just_under_either_face": {"form": "in place of Sc, 3.4 Å beneath the outermost plane of a face that ends in Al", "r²SCAN": {"site_without_the_guest": {"neighbours": "11 Al at a mean 2.88 Å", "Voronoi_volume_A3": 18.4}, "guest_to_neighbours_A": {"Al": [2.74, 2.79, 2.79, 2.81, 2.81, 2.82, 2.82, 2.82, 2.86, 2.9, 2.9]}, "guest_Voronoi_volume_A3": 17.0, "largest_move_of_the_host_A": 0.15, "guest_Bader_charge_e": -0.86, "change_in_work_function_eV": -0.02, "segregation_energy_eV": -0.32}, "change_in_work_of_separation_eV_per_guest": {"r²SCAN": 0.16, "PBEsol": 0.15, "RPBE": 0.14}, "at_this_coverage": {"r²SCAN": {"J_m2": 0.02, "percent_of_the_clean_work": 1.0}}, "agreement": "The methods agree on the sign. In r²SCAN, PBEsol and RPBE it raises the work of separation of the boundary. They span 0.02 eV, or 12% of the largest."}, "with_the_guest_left_where_that_cut_finds_it": "the same form"}, "structure": {"about": "The lowest form at the boundary, relaxed in r²SCAN, in Å, from the guest outwards. The boundary is normal to z.", "cell": [[8.173, 0.0, 0.0], [4.087, 12.923, 0.0], [0.0, 0.0, 29.149]], "atoms": "Ta 0.00 0.00 0.00; Al 0.00 1.24 -2.48; Al 2.02 -0.69 -1.81; Al -2.02 -0.69 -1.81; Al 0.00 -2.59 -1.10; Al -2.03 1.89 -0.56; Al 2.03 1.89 -0.56; Al -2.00 0.64 1.89; Al 2.00 0.64 1.90; Al 0.00 2.47 1.41; Al -1.99 -1.89 0.90; Al 1.99 -1.89 0.89; Sc 0.00 -1.08 3.26; Sc 0.00 -1.34 -3.76; Sc 0.00 3.82 -1.20; Sc -4.09 -0.04 0.04; Sc 0.00 -3.99 1.49; Al 2.03 3.09 3.14; Al -2.03 3.09 3.14; Al -2.04 0.60 -4.42; Al 2.05 0.60 -4.42; Al 2.05 3.20 -3.13; Al -2.05 3.20 -3.13; Al 4.09 1.25 -2.49; Al -2.04 4.44 0.78; Al 2.04 4.44 0.78; Al -2.04 -3.26 -3.11; Al 2.04 -3.26 -3.11; Al 2.04 -4.52 -0.51; Al -2.04 -4.52 -0.51; Al 4.09 2.46 1.46; Al -4.09 -2.63 -1.13; Al -2.04 -3.20 3.31; Al -2.03 0.72 4.55; Al 2.03 0.72 4.55; Al 2.04 -3.20 3.31; Sc -4.09 -1.05 3.26; Al 0.00 2.63 4.95; Sc 0.00 2.55 -5.07; Sc -4.09 -1.33 -3.74; Sc 4.09 3.81 -1.18; Sc 0.00 -5.19 -2.44; Sc -4.09 -3.94 1.47; Sc 0.00 5.15 2.92; Al 0.00 -3.76 4.91; Al -2.04 -1.80 5.56; Al 2.05 -1.80 5.56; Al 0.00 -0.01 6.21; Al 0.00 5.14 -3.75; Al 0.00 -0.05 -6.37; Al 0.00 6.37 0.14; Al -2.04 -1.98 -5.72; Al 0.00 -3.91 -5.05; Al 2.05 -1.98 -5.72; Al 2.05 5.78 -1.80; Al -2.05 5.78 -1.80; Al -2.05 -5.95 1.82; Al 2.05 -5.95 1.82; Al 4.09 2.61 4.91; Sc 4.09 2.55 -5.07; Sc -4.09 -5.20 -2.44; Sc 4.09 5.13 2.91; Al -4.08 -3.76 4.89; Al -4.09 -0.01 6.20; Al 2.04 -5.77 4.36; Al -2.03 -5.77 4.36; Al -2.04 1.98 6.95; Al 2.05 1.98 6.95; Sc -2.05 4.56 5.64; Sc 2.05 4.56 5.64; Al -2.04 4.49 -5.71; Al 2.04 4.49 -5.71; Al -2.04 1.91 -7.01; Al 2.04 1.91 -7.01; Al 4.09 5.13 -3.75; Al 4.09 6.37 0.14; Al -4.09 -0.05 -6.37; Al -4.09 -3.91 -5.05; Al -2.04 -5.84 -4.39; Al 2.04 -5.84 -4.39; Al 0.00 -2.52 7.56; Sc 0.00 -2.64 -7.65; Sc -2.04 -4.45 6.92; Sc 2.05 -4.45 6.92; Al 0.00 3.92 7.55; Sc -2.04 -0.61 8.24; Sc 2.05 -0.61 8.24; Al 0.00 3.85 -7.61; Al -2.04 -4.57 -7.01; Al 2.05 -4.57 -7.01; Al -2.04 -0.69 -8.43; Al 2.05 -0.69 -8.43; Al 0.00 -6.40 6.14; Al -4.08 -2.52 7.55; Al 0.00 1.34 8.85; Sc 0.00 1.26 -8.92; Sc 0.00 6.45 -6.32; Sc -4.08 -2.64 -7.65; Al 4.09 3.92 7.55; Al 4.09 3.85 -7.61; Al -4.08 -6.40 6.13; Al 4.09 1.34 8.86; Sc 4.09 1.26 -8.92; Sc 4.09 6.45 -6.32; Al 0.00 -5.11 8.85; Al -2.04 -3.17 9.52; Al 2.05 -3.17 9.52; Sc -2.04 3.29 9.49; Sc 2.05 3.29 9.49; Al 0.00 -1.24 10.18; Al -2.04 5.88 8.19; Al 2.04 5.88 8.19; Al 0.00 -1.32 -10.21; Al -2.04 3.20 -9.63; Al 2.05 3.20 -9.63; Al -2.04 5.84 -8.36; Al 2.05 5.84 -8.36; Al -2.04 -3.33 -9.66; Al 2.05 -3.33 -9.66; Al 0.00 -5.29 -9.00; Al -4.09 -5.10 8.85; Al -2.04 0.71 10.81; Al 2.05 0.71 10.81; Al -4.08 -1.24 10.17; Al -4.08 -1.32 -10.21; Al -4.08 -5.29 -9.00; Al 0.00 5.10 -10.00; Al 0.00 5.23 10.14; Al 0.00 2.73 -11.41; Al 0.00 2.64 11.44; Sc -2.04 0.69 -11.64; Sc 2.05 0.69 -11.64; Al 0.00 -3.88 -11.25; Al 4.09 5.10 -10.00; Al 0.00 -3.81 11.45; Al 4.09 5.24 10.13; Sc -2.04 -5.75 10.81; Sc 2.05 -5.75 10.81; Al 4.09 2.73 -11.41; Al 4.09 2.64 11.44; Sc -2.04 -1.87 12.13; Sc 2.05 -1.87 12.13; Al -4.08 -3.88 -11.25; Al -4.08 -3.81 11.45; Al 0.00 0.07 12.77; Al 0.00 -1.12 -12.75; Sc -2.04 -6.02 -11.29; Sc 2.05 -6.02 -11.29; Al -2.04 4.59 12.07; Al 2.05 4.59 12.07; Al 4.09 0.07 12.77; Al -4.08 -1.12 -12.75; Sc -2.04 -3.11 -13.08; Sc 2.05 -3.11 -13.07; Al 0.00 5.18 -12.65; Sc -2.04 2.02 13.38; Sc 2.05 2.02 13.38; Al -2.04 3.36 -13.12; Al 2.05 3.36 -13.12; Al 0.00 1.40 -13.79; Al 0.00 -6.38 12.75; Al 4.09 5.18 -12.65; Al 0.00 -2.55 14.07; Al -2.04 -4.45 13.45; Al 2.05 -4.45 13.45; Al 4.09 1.40 -13.79; Al 0.00 3.94 14.01; Al -2.04 -0.52 -14.43; Al 2.05 -0.52 -14.43; Al 0.00 -5.15 -13.68; Al -4.08 -6.38 12.75; Al -4.08 -2.55 14.07; Al 4.09 3.94 14.01; Al -4.08 -5.15 -13.68; Sc -2.04 5.88 -14.53; Sc 2.05 5.88 -14.53"}, "run_times": ["relaxations with the learned potential PET-MAD, which propose the guest's sites, 3 runs (108 to 176 atoms): 64 to 225 s each on 16 vCPUs (AMD EPYC).", "r²SCAN relaxation, 15 runs (108 to 176 atoms): 29 to 392 s each on 8 vCPUs (AMD EPYC, Intel Xeon).", "r²SCAN single point, with a search for lower electronic states, in the DFT code, 2 runs (108 atoms): 216 to 284 s each on 8 vCPUs (AMD EPYC).", "PBEsol stresses of the perfect crystal, for its lattice, in the DFT code (4 atoms): 5 s on 16 vCPUs (AMD EPYC).", "PBEsol single point, with a search for lower electronic states, in the DFT code, 2 runs (108 atoms): 69 to 84 s each on 8 vCPUs (AMD EPYC).", "RPBE stresses of the perfect crystal, for its lattice, in the DFT code (4 atoms): 5 s on 16 vCPUs (AMD EPYC).", "RPBE single point, with a search for lower electronic states, in the DFT code, 2 runs (108 atoms): 97 to 128 s each on 8 vCPUs (AMD EPYC).", "r²SCAN single point, with a search for lower electronic states, in the DFT code, 2 runs (176 atoms): 31 to 44 s each on one H200.", "r²SCAN single point, with a search for lower electronic states, in the DFT code, 7 runs (176 atoms): 395 to 1,172 s each on 16 vCPUs (AMD EPYC, Intel Xeon).", "PBEsol single point, with a search for lower electronic states, in the DFT code, 2 runs (176 atoms): 379 to 611 s each on 16 vCPUs (AMD EPYC 9755, Intel Xeon).", "PBEsol single point, with a search for lower electronic states, in the DFT code (176 atoms): 21 s on one H100.", "RPBE single point, with a search for lower electronic states, in the DFT code, 2 runs (176 atoms): 431 to 633 s each on 16 vCPUs (AMD EPYC 9755, Intel Xeon).", "RPBE single point, with a search for lower electronic states, in the DFT code (176 atoms): 24 s on one H100.", "PBEsol single point, with a search for lower electronic states, in the DFT code (176 atoms): 23 s on one H200.", "RPBE single point, with a search for lower electronic states, in the DFT code (176 atoms): 24 s on one H200."]}